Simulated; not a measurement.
{"formula": "La10Sn3Ge3", "space_group": "P-62m", "property": "magnetic ground state among collinear orders", "method": {"name": "r²SCAN", "program": "dft", "known_error": "On metals with no moment on V to Ni or in an f shell in our tests, it told rightly whether a magnet has a net moment or is an antiferromagnet in 4 of 7, gave moments to 7 of 18 that have no magnetic order, and made weak magnets' moments several times too large. Its competing phases and elements may have used any of our builds. Put on one zero, their energies agreed within 0.13 meV per atom in nine of ten, but about one magnetic run in fifty ended in another state."}, "notes": ["The moments are spins alone, and a site's is that within a sphere whose radius is about 0.4 of its atom's shortest bond.", "A label such as La1 counts that element's sites, in the structure's order.", "The values with spin–orbit coupling rest on a further run, with no atom moved and the spins started along c. All the others leave it out.", "The polarisation is averaged over about 0.1 eV.", "r²SCAN can give a metal moments that are too large, or that the real one lacks, and can choose the wrong order."], "caution": "Some of these results are doubtful; see the notes after them.", "values": {"magnetic_order": "ferromagnetic", "kind_of_order_is_decided_in_this_method": false, "net_moment_μB_per_formula_unit": 4.66, "magnetisation_T": 0.1, "site_moments_μB": {"La1": 0.14, "La2": 0.2, "La3": 0.18, "Ge": -0.07}, "spin_polarisation_at_fermi_level_percent": 10, "with_spin_orbit": {"sizes_of_spin_moments_μB": {"La": 0.17}, "net_spin_moment_μB_per_formula_unit": 4.46}, "without_it_on_the_same_k_points": {"sizes_of_spin_moments_μB": {"La": 0.17}, "net_spin_moment_μB_per_formula_unit": 4.48}, "list_of_orders": [{"order": "parallel spins", "energy_meV_per_magnetic_atom": 0}, {"order": "spins opposed in 2/3 of the La2–La2 pairs at 6.11 Å (0.2 μB on only 1/7 of the La)", "energy_meV_per_magnetic_atom": 6.1}, {"order": "spins opposed in all of the La3–La3 pairs at 3.74 Å and none of the La2–La2 pairs at 6.11 Å", "energy_meV_per_magnetic_atom": 6.4}]}, "structure": {"cell": {"a": 9.38, "c": 6.824}, "sites": [["La", "3f", 0.2641, 0, 0], ["La", "3g", 0.7413, 0, 0.5], ["La", "4h", "1/3", "2/3", 0.2739], ["Sn", "3f", 0.6145, 0, 0], ["Ge", "3g", 0.3785, 0, 0.5]], "relaxed_in": "r²SCAN", "starting_structure": "a calculated one from the Alexandria database"}, "ground_state": {"method": "r²SCAN", "program": "dft", "energy_above_hull_meV_per_atom": 54}, "notes_on_the_results": {"notes": ["By their coarse meshes of k-points, the list's energies can be several meV off.", "The magnetic order is undecided, since the lowest states are too close to rank with confidence. One of them has opposed spins and no net moment, and the values are for another.", "This is the lowest state found from 11 collinear starts. The list's distances and energies, per La, are from rougher runs with fewer k-points, on the structure relaxed from parallel spins. With the two compared states relaxed and with the full k-points, the best other state lies 3.1 meV per La higher. The list leaves out further states, from +7.3 up."]}}